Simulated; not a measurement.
{"formula": "CsZnScS3", "space_group": "Cmcm", "property": "Bader charges", "method": {"name": "r²SCAN+rVV10, with Bader's analysis of the density", "program": "our DFT code", "known_error": "In our tests on over 100 crystals, our DFT code's and VASP's mean charges of an element differed by 0.01 e in the median, and by about 0.3 e at most, in perchlorates, where our DFT code's match a calculation with all the electrons."}, "notes": ["A Bader charge is not an oxidation state: in a salt it's usually smaller, and in an alloy it also counts how the atoms share the space.", "Our own script averages the atoms' charges, and gives any maximum of the density on a bond between two like atoms of a non-metal or metalloid to those atoms.", "The remaining notes are on the crystal's structure and ground state.", "The gap in r²SCAN+rVV10 is typically 20 to 30% too narrow, by our tests."], "structure": {"cell": {"a": 3.83, "b": 15.29, "c": 10.073}, "sites": [["Cs", "4c", 0, 0.2593, 0.25], ["Zn", "4c", 0, 0.5396, 0.25], ["Sc", "4a", 0, 0, 0], ["S", "4c", 0, 0.949, 0.25], ["S", "8f", 0, 0.3888, 0.5507]], "relaxed_in": "r²SCAN+rVV10", "starting_structure": "a calculated one, made by putting other elements into a structure from the Materials Project or the Crystallography Open Database and relaxing it with the learned potential PET-OMat"}, "values": {"mean_charges_e": {"Cs": 0.82, "Zn": 0.87, "Sc": 1.89, "S": -1.19}, "mean_basin_volumes_Å3": {"Cs": 35.2, "Zn": 12.3, "Sc": 10.2, "S": 29.9}}, "ground_state": {"method": "r²SCAN+rVV10", "program": "our DFT code", "energy_above_hull_meV_per_atom": 0, "magnetic_order": "none"}, "run_times": {"this_property": ["Our DFT code, r²SCAN+rVV10 single point with Bader charges (12 atoms, 144 k-points): 40 s on 4 vCPUs (Intel Xeon)."]}}